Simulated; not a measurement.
{"formula": "La3TiAs5", "space_group": "P6_3/mcm", "property": "relaxed structure and formation energy", "method": {"name": "r²SCAN", "program": "dft", "known_error": "On compounds other than oxides and halides in our tests, it missed measured formation enthalpies by 0.06 eV per atom and volumes by 1.6% on average. Its competing phases and elements may have used any of our builds. Put on one zero, their energies agreed within 0.13 meV per atom in nine of ten, but about one magnetic run in fifty ended in another state."}, "notes": ["The hull is built from a list of measured and predicted phases of these elements, in the same method. Most of those were relaxed by a learned potential and then loosely by DFT, which in a few left the potential's cell as it was.", "In our tests the cohesive energies of 22 transition metals missed by 0.4 eV per atom on average, and a compound carries its elements' errors in proportion.", "The states at the Fermi level are averaged over about 0.1 eV.", "A label such as As1 counts that element's sites, in the structure's order.", "Our list of phases has no other structure of this formula, so none was compared."], "caution": "Some of these results are doubtful; see the notes after them.", "structure": {"cell": {"a": 9.021, "c": 5.969}, "sites": [["La", "6g", 0.3802, 0, 0.25], ["Ti", "2b", 0, 0, 0], ["As", "4d", "1/3", "2/3", 0], ["As", "6g", 0.7593, 0, 0.25]], "relaxed_in": "r²SCAN", "before_relaxation": {"source": "a calculated one from the Open Quantum Materials Database", "space_group": "P6_3/mcm", "cell": {"a": 9.04, "c": 5.902}, "sites": [["La", "6g", 0.3795, 0, 0.25], ["Ti", "2b", 0, 0, 0], ["As", "4d", "1/3", "2/3", 0], ["As", "6g", 0.7565, 0, 0.25]]}}, "values": {"formation_energy_eV_per_atom": -1.442, "energy_above_hull_meV_per_atom": 23, "cohesive_energy_eV_per_atom": 4.87, "band_gap_eV": 0.0, "states_at_fermi_level_per_eV_per_atom": 0.23, "unenhanced_sommerfeld_coefficient_mJ_per_K2_per_mol_of_atoms": 0.53, "density_g_per_cm3": 6.62, "volume_Å3_per_atom": 23.37, "magnetic_order": "none", "dimensions_of_bonding": 3, "is_polar": false, "nearest_neighbours_Å": {"Ti–As": 2.63, "As–As": 2.98, "La–As": 3.01}, "neighbours": {"La": "9 As at 3.01 to 3.42 Å and 2 La at 3.68 Å", "Ti": "6 As at 2.63 Å and 2 Ti at 2.98 Å [TiAs₆ octahedron]", "As1": "2 As at 2.98 Å and 6 La at 3.19 Å", "As2": "2 Ti at 2.63 Å (69° apart) and 5 La (2 at 3.01, 2 at 3.24 and 1 at 3.42 Å)"}, "shortest_distances_of_other_pairs_Å": {"La–Ti": 3.74}, "lowest_mixture_of_other_formulas": [{"formula": "LaAs", "space_group": "Fm-3m", "share_of_atoms": 0.444, "formation_energy_eV_per_atom": -1.838, "structure_is_from": "the Materials Project"}, {"formula": "LaAs2", "space_group": "P2_1/c", "share_of_atoms": 0.333, "formation_energy_eV_per_atom": -1.237, "structure_is_from": "the Materials Project"}, {"formula": "TiAs", "space_group": "P6_3/mmc", "share_of_atoms": 0.222, "formation_energy_eV_per_atom": -1.06, "structure_is_from": "the Materials Project"}], "energy_above_that_mixture_meV_per_atom": 23}, "notes_on_the_results": {"notes": ["A learned potential took the relaxation's first steps, and DFT finished it. Its relaxation looked for no distortion of lower symmetry, except any that an order of spins or orbitals brings. A separate calculation of its harmonic phonons, in the same method, gave an imaginary mode. That may mean that the crystal would distort at 0 K, but in a metal or a magnet it can also be only an error of that calculation. These values are for the structure as given.", "Through its 9 As, La shares faces with 10 La and 2 Ti, and corners with 8 La and 4 Ti. Through its 6 As, Ti shares faces with 6 La and 2 Ti, and corners with 12 La.", "The formation energy is relative to double hcp La, ω-Ti (lower in r²SCAN than its usual form) and black As (not its usual form).", "The relaxed crystal is itself among the listed phases, one built by analogy with a form of La₃TiSb₅.", "No lower state came from starting with parallel or opposed spins.", "Its electrons could fill whole bands, but these overlap the next by at least 1.12 eV."]}, "run_times": {"relaxation_and_ground_state": ["r²SCAN single point, 5 runs (18 atoms): from 16 s (96 k-points, light settings) to 33 s (96 k-points, spin-polarised, light settings) on 4 vCPUs (AMD EPYC), summing to 2.1 min.", "r²SCAN single point, 4 runs: from 11 s (18 atoms, 96 k-points, spin-polarised, light settings) to 28 s (36 atoms, 48 k-points, spin-polarised, light settings) on 16 vCPUs (AMD EPYC), summing to 74 s.", "r²SCAN relaxation, 2 runs (18 atoms): 14 s (112 k-points, 5 steps) and 22 s (324 k-points, 4 steps) on 16 vCPUs (AMD EPYC).", "r²SCAN single point with band energies (18 atoms, 175 k-points, bands at 78 k-points): 21 s on 16 vCPUs (AMD EPYC).", "Together these used 44 vCPU-minutes."]}}